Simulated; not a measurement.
{"formula": "Rb4HgBr7", "space_group": "C2/m", "property": "plasma frequency and Fermi velocity", "method": {"name": "r²SCAN+rVV10", "program": "The DFT code and BoltzTraP2 26.3.1", "known_error": "In our tests on 28 metals, its plasma frequencies missed the measured ones by 13% in the median and were mostly too high, most of all in the magnets Fe and FeSn, at 1.7 and 2.6 times the measured."}, "notes": ["BoltzTraP2 interpolated the bands from 947 irreducible k-points. The sums over the Fermi surface are at 300 K, without spin–orbit coupling. The plasma frequency is Drude's, unscreened. All electrons are taken to have one mean free path λ, which isn't calculated. Correlations that make electrons heavier are left out."], "caution": "Some of these results are doubtful; see the notes after them.", "values": {"plasma_frequency_eV": 1.77, "rms_fermi_velocity_1e5_m_per_s": 9.86, "resistivity_times_mean_free_path_1e-16_ohm_m2": 153, "lowest_plasma_frequency_eV": 0.01, "highest_plasma_frequency_eV": 3.07, "resistivity_times_mean_free_path_along_best_axis_1e-16_ohm_m2": 51.0, "resistivity_times_mean_free_path_along_worst_axis_1e-16_ohm_m2": null}, "structure": {"cell": {"a": 16.36, "b": 5.797, "c": 11.016, "beta": 118.64}, "sites": [["Rb", "4i", 0.2751, 0, 0.6985], ["Rb", "4i", 0.448, 0, 0.2612], ["Hg", "2a", 0, 0, 0], ["Br", "2b", 0, 0.5, 0], ["Br", "4i", 0.0701, 0, 0.2587], ["Br", "4i", 0.2347, 0, 0.9888], ["Br", "4i", 0.3437, 0, 0.4509]], "relaxed_in": "r²SCAN+rVV10", "starting_structure": "a calculated one from the Alexandria database"}, "ground_state": {"method": "r²SCAN+rVV10", "program": "dft", "energy_above_hull_meV_per_atom": 78, "magnetic_order": "none"}, "notes_on_the_results": {"notes": ["The plasma frequency is 3.07 eV along b, 0.02 at 7° from a and 0.01 at 7° from the normal to the ab plane, with a root mean square of 1.77. On their own k-mesh, these sums have 0.047 states per eV and atom at the Fermi level.", "The resistivity times λ is 51.0 × 10⁻¹⁶ Ω m² along b and over 100000 across that direction, with a harmonic mean of 153. A product of over 999 isn't given as a value, since it is only rough, and the k-mesh's noise can make it far too low.", "A plasma frequency under 0.2 eV may be mostly the k-mesh's noise.", "Its free electrons move almost only along one direction. Such a metal often opens a gap by a Peierls distortion, which needs a larger cell or less symmetry than the relaxation allows.", "The remaining notes are on the crystal's structure and ground state.", "By the formula's charges, there are holes on its Hg or its anions, which r²SCAN+rVV10 may spread too far. So the real crystal may have moments or a gap, as most other salts with such holes do in our calculations."]}, "run_times": {"this_property": ["r²SCAN+rVV10 single point with band energies, 7 runs (12 atoms, 108 k-points): from 9 s (bands at 57 k-points) to 57 s (bands at 947 k-points) on 16 vCPUs, summing to 3.3 min.", "BoltzTraP2, band interpolation and Boltzmann transport, 4 runs (12 atoms, 1 band): from 2 s (57 irreducible k-points) to 3 s (947 irreducible k-points) on 4 vCPUs (AMD EPYC), summing to 10 s.", "Together these used 53 vCPU-minutes."]}}